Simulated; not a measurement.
{"formula": "NaTl3In2Cl6", "space_group": "C2/m", "property": "orbital make-up of the electronic states", "method": {"name": "r²SCAN+rVV10, with Löwdin's projections of the states", "program": "our DFT code", "known_error": "In our tests on 61 crystals, our DFT code and VASP agreed within 0.05 eV on a centre and 1 point on a share nine times in ten, but another choice of orbitals often changes a share by 10 to 60% of itself, and typically moves a centre by 0.1 eV, or by 0.3 for an early metal's d and 0.7 for a metal's p."}, "notes": ["Our DFT code projects the states on free atoms' orbitals, made orthogonal by Löwdin's method, and our own script averages over energy, so counts and shares are approximate.", "A shell's centre is the mean energy of the middle 80% of its filled states, over all its element's atoms, and its marks are the means around their 10% and 90% points. Its count includes its share of the bonds, so a formally empty shell has one too.", "Energies are from the valence-band top, and states are counted down to −17 eV. A shell may have gaps between its marks, so its centre is a mean and needn't be a level. Weight in a distant band can pull a mark far out, and the centre too.", "The shares of the highest filled and the lowest empty state are means over any states that are degenerate with them. Those within 0.3 eV can differ, since a flatter band nearby can outweigh that state.", "The rest of the states lies in shells that aren't named, such as most elements' outer s, or in no orbital, as between the atoms. Most metals' empty p shells aren't projected on, so their neighbours' counts and shares take in part of that weight.", "These states are calculated without spin–orbit coupling, which would split In 5p and Tl 6p.", "The remaining notes are on the crystal's structure and ground state.", "Without spin–orbit coupling, the gap in r²SCAN+rVV10 of a halide of Tl or Pb is typically about 10% too narrow.", "With spin–orbit coupling a gap in r²SCAN+rVV10 is usually too narrow, so it needn't be nearer the real one than the gap without."], "values": {"filled_shells": {"Tl 6s": {"electrons_per_atom": 1.9, "centre_eV": -4.26, "lower_mark_eV": -5.8, "upper_mark_eV": -1.4}, "Tl 6p": {"electrons_per_atom": 0.8, "centre_eV": null, "lower_mark_eV": null, "upper_mark_eV": -1.8}, "In 5s": {"electrons_per_atom": 1.8, "centre_eV": -2.38, "lower_mark_eV": -5.0, "upper_mark_eV": -0.2}, "In 5p": {"electrons_per_atom": 0.9, "centre_eV": null, "lower_mark_eV": null, "upper_mark_eV": -1.7}, "Cl 3p": {"electrons_per_atom": 5.5, "centre_eV": -2.87, "lower_mark_eV": -4.5, "upper_mark_eV": -1.5}}, "shares_within_0.3_eV_of_the_valence_band_top_percent": {"In 5s": 52, "Cl 3p": 38, "Tl 6p": 4, "Tl 6s": 4, "In 5p": 1, "the rest": 2}, "shares_within_0.3_eV_of_the_conduction_band_bottom_percent": {"Tl 6p": 48, "In 5p": 31, "Cl 3p": 6, "Tl 6s": 3, "In 5s": 2, "the rest": 10}, "shares_of_the_highest_filled_state_percent": {"In 5s": 54, "Cl 3p": 42, "Tl 6s": 2, "Tl 6p": 1, "the rest": 1}, "shares_of_the_lowest_empty_state_percent": {"Tl 6p": 41, "In 5p": 41, "Cl 3p": 6, "the rest": 12}}, "structure": {"cell": {"a": 7.928, "b": 12, "c": 7.546, "beta": 105.09}, "sites": [["Na", "2a", 0, 0, 0], ["Tl", "2d", 0, 0.5, 0.5], ["Tl", "4h", 0, 0.1887, 0.5], ["In", "4g", 0, 0.3488, 0], ["Cl", "4i", 0.2001, 0, 0.7134], ["Cl", "8j", 0.2107, 0.1598, 0.2061]], "relaxed_in": "r²SCAN+rVV10", "starting_structure": "a calculated one from the Alexandria database"}, "ground_state": {"method": "r²SCAN+rVV10", "program": "our DFT code", "energy_above_hull_meV_per_atom": 66, "magnetic_order": "none"}, "notes_on_the_results": {"notes": ["Part of Tl 6p lies far down, among the s bands, which pull its lower mark down to −15.1 eV, and can pull its centre too, which comes out at −5.23 eV, so neither is given as a value.", "Part of In 5p lies far down, among the s bands, which pull its lower mark down to −15.1 eV, and can pull its centre too, which comes out at −5.06 eV, so neither is given as a value."]}, "run_times": {"this_property": ["Our DFT code, r²SCAN+rVV10 single point with density of states (12 atoms, 4×4×4 k-mesh, 648-point k-mesh for the density of states): 41 s on 16 vCPUs (Intel Xeon)."]}}